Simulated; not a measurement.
{"formula": "Ba2LaSnSe5", "space_group": "Cmc2_1", "property": "Mössbauer parameters", "of": {"nucleus": "119Sn"}, "method": {"name": "r²SCAN+rVV10", "program": "dft", "known_error": "In our tests its isomer shifts missed 27 measured ones by 0.12 mm/s on average, and its splittings were typically a quarter off, and too large for tin(II)."}, "notes": ["The parameters are for atoms at rest. Velocities are for the γ ray of 23.87 keV. The splitting has the sign of eQVzz, for the excited level's tabulated quadrupole moment Q of −132 mb (Stone, IAEA, INDC(NDS)-0833, 2021).", "The isomer shift is against CaSnO₃ or SnO₂, from the density at the nucleus by a straight line that is fitted to the measured shifts of 27 sites. How well it ranks similar crystals hasn't been tested.", "Spin–orbit coupling is left out, which can move the gradients at and beside Sn. In our tests it moved some heavy elements' by next to nothing, and Bi's in Bi₂Se₃ by over half.", "Where the asymmetry is near 1, the signs and Vzz's axis say little."], "structure": {"cell": {"a": 4.659, "b": 18.804, "c": 12.882}, "sites": [["Ba", "4a", 0, 0.1142, 0], ["Ba", "4a", 0, 0.1259, 0.3684], ["La", "4a", 0, 0.2117, 0.6665], ["Sn", "4a", 0, 0.4515, 0.2349], ["Se", "4a", 0, 0.0455, 0.6418], ["Se", "4a", 0, 0.2912, 0.0183], ["Se", "4a", 0, 0.317, 0.32], ["Se", "4a", 0, 0.3645, 0.6819], ["Se", "4a", 0, 0.496, 0.9186]], "relaxed_in": "r²SCAN+rVV10", "starting_structure": "a calculated one from the Alexandria database"}, "values": {"sites": {"Sn": {"isomer_shift_mm_per_s": 2.59, "quadrupole_splitting_mm_per_s": -1.35, "Vzz_1e21_V_per_m2": 14.4, "asymmetry": 0.92, "Vzz_axis": "towards a neighbouring Se"}}}, "ground_state": {"method": "r²SCAN+rVV10", "program": "dft", "energy_above_hull_meV_per_atom": 41, "magnetic_order": "none"}, "notes_on_the_results": {"notes": ["By Löwdin's projections, Sn's valence shell holds 1.52 s and 2.00 p electrons, of which the p orbital along the axis of Vzz holds 0.60 electrons, and the two across it 0.70 each on average. These counts move charge from anions to cations, so they compare only between sites with like neighbours, and to about 0.03 electron. In our tests an imbalance of under 0.2 electron followed the gradient poorly. In a few test crystals an s electron was worth about +3.6 mm/s of shift, and a p electron −0.4."]}, "run_times": {"this_property": ["r²SCAN+rVV10 single point with electric field gradients, 2 runs (18 atoms): 55 s (180 k-points) and 59 s (432 k-points) on 16 vCPUs (AMD EPYC).", "r²SCAN+rVV10 single point (18 atoms, 180 k-points): 88 s on 16 vCPUs (AMD EPYC).", "Together these used 54 vCPU-minutes."]}}